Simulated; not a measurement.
{"formula": "Cs2MgZnP2", "space_group": "Ibam", "property": "orbital make-up of the electronic states", "method": {"name": "r²SCAN+rVV10, with Löwdin's projections of the states", "program": "our DFT code", "known_error": "In our tests on 61 crystals, our DFT code and VASP agreed within 0.05 eV on a centre and 1 point on a share nine times in ten, but another choice of orbitals often changes a share by 10 to 60% of itself, and typically moves a centre by 0.1 eV, or by 0.3 for an early metal's d and 0.7 for a metal's p."}, "notes": ["Our DFT code projects the states on free atoms' orbitals, made orthogonal by Löwdin's method, and our own script averages over energy, so counts and shares are approximate.", "A shell's centre is the mean energy of the middle 80% of its filled states, over all its element's atoms, and its marks are the means around their 10% and 90% points. Its count includes its share of the bonds, so a formally empty shell has one too.", "In our tests against measurement (in arXiv:1505.05245 and arXiv:2007.11150), r²SCAN put the d states of Zn and Cd 1.6 to 3.2 eV too high.", "Energies are from the valence-band top, and states are counted down to −17 eV. A shell may have gaps between its marks, so its centre is a mean and needn't be a level. Weight in a distant band can pull a mark far out, and the centre too.", "The shares of the highest filled and the lowest empty state are means over any states that are degenerate with them. Those within 0.3 eV can differ, since a flatter band nearby can outweigh that state.", "The empty d shell of Cs isn't projected on, so the other atoms' shares take in part of that weight.", "These states are calculated without spin–orbit coupling, which would split Cs 5p."], "caution": "Some of these results are doubtful; see the notes after them.", "values": {"filled_shells": {"Cs 5p": {"electrons_per_atom": 5.9, "centre_eV": -9.61, "lower_mark_eV": -10.5, "upper_mark_eV": -8.9}, "Zn 3d": {"electrons_per_atom": 10.0, "centre_eV": -6.52, "lower_mark_eV": -6.7, "upper_mark_eV": -6.4}, "P 3p": {"electrons_per_atom": 4.9, "centre_eV": -1.66, "lower_mark_eV": -4.1, "upper_mark_eV": -0.4}}, "shares_within_0.3_eV_of_the_valence_band_top_percent": {"P 3p": 89, "Zn 3d": 2, "the rest": 9}, "shares_within_0.3_eV_of_the_conduction_band_bottom_percent": {"P 3p": 3, "the rest": 97}, "shares_of_the_highest_filled_state_percent": {"P 3p": 93, "Zn 3d": 2, "the rest": 5}, "shares_of_the_lowest_empty_state_percent": {"P 3p": 2, "the rest": 98}}, "structure": {"cell": {"a": 6.154, "b": 17.045, "c": 6.194}, "sites": [["Cs", "8j", 0.2459, 0.3237, 0], ["Mg", "4a", 0, 0, 0.25], ["Zn", "4b", 0.5, 0, 0.25], ["P", "8j", 0.2386, 0.5794, 0]], "relaxed_in": "r²SCAN+rVV10", "starting_structure": "a calculated one from the Alexandria database"}, "ground_state": {"method": "r²SCAN+rVV10", "program": "our DFT code", "energy_above_hull_meV_per_atom": 15, "magnetic_order": "none"}, "notes_on_the_results": {"notes": ["The highest energy at which Cs 5p holds most of the states is −8.79 eV, with no empty range between that and the next filled states.", "The rest of the states lies in shells that aren't named, such as most elements' outer s, or in no orbital, as between the atoms. At the conduction-band bottom it is so large that the named shells are a poor description. Most metals' empty p shells aren't projected on, so their neighbours' counts and shares take in part of that weight.", "The remaining notes are on the crystal's structure and ground state.", "At its size, the gap in r²SCAN+rVV10 is typically 20 to 40% too narrow, by our tests, and can be under half the real one."]}, "run_times": {"this_property": ["Our DFT code, r²SCAN+rVV10 single point with density of states (12 atoms, 5×5×5 k-mesh, 10×10×10 k-mesh for the density of states): 57 s on 16 vCPUs (Intel Xeon)."]}}